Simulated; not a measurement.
{"formula": "HoRe2", "space_group": "P6_3/mmc", "property": "Bader charges", "method": {"name": "r²SCAN, with Bader's analysis of the density", "program": "our DFT code", "known_error": "In our tests on ten compounds of lanthanides with 4f in the core, our DFT code's charge on the lanthanide was 0.03 to 0.08 e higher than VASP's, and no other element's differed by more."}, "notes": ["A Bader charge is not an oxidation state: in a salt it's usually smaller, and in an alloy it also counts how the atoms share the space.", "Our own script averages the atoms' charges, and gives any maximum of the density on a bond between two like atoms of a non-metal or metalloid to those atoms.", "Electrons between the atoms, as in an electride, count as an atom's unless the density has a maximum there.", "The values leave out spin–orbit coupling.", "The remaining notes are on the crystal's structure and ground state.", "Ho is calculated as trivalent, with its 4f electrons held in the core, so their moment and levels are left out. Its PAW file is pslibrary's, regenerated with an added f projector that was set by agreement with VASP.", "The ground state's values with spin–orbit coupling are our DFT code's without it, plus the changes that VASP finds in r²SCAN, since our DFT code can't add it with our PAW files that hold 4f electrons in the core."], "structure": {"cell": {"a": 5.382, "c": 8.773}, "sites": [["Ho", "4f", "1/3", "2/3", 0.0617], ["Re", "2a", 0, 0, 0], ["Re", "6h", 0.8291, 0.6582, 0.25]], "relaxed_in": "r²SCAN", "starting_structure": "a calculated one from the Materials Project"}, "values": {"mean_charges_e": {"Ho": 1.51, "Re": -0.75}, "mean_basin_volumes_Å3": {"Ho": 14.7, "Re": 20.2}}, "ground_state": {"method": "r²SCAN", "program": "our DFT code", "energy_above_hull_meV_per_atom": 0, "magnetic_order_without_4f_moments": "none"}, "run_times": {"this_property": ["Our DFT code, r²SCAN single point with Bader charges (12 atoms, 486 k-points): 46 s on 4 vCPUs (AMD EPYC)."]}}